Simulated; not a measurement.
{"formula": "Tl3PaPu3S8", "space_group": "R-3m", "property": "Bader charges", "method": {"name": "r²SCAN+rVV10, with Bader's analysis of the density", "program": "our DFT code", "known_error": "In our tests on over 100 crystals, our DFT code's and VASP's mean charges of an element differed by 0.01 e in the median, and by about 0.3 e at most, in perchlorates, where our DFT code's match a calculation with all the electrons."}, "notes": ["A Bader charge is not an oxidation state: in a salt it's usually smaller, and in an alloy it also counts how the atoms share the space.", "Our own script averages the atoms' charges, and gives any maximum of the density on a bond between two like atoms of a non-metal or metalloid to those atoms.", "The values leave out spin–orbit coupling.", "The remaining notes are on the crystal's structure and ground state.", "Few compounds of Pa have been made, so a missing competing phase is likelier than usual.", "A partly filled 5f shell has several states in r²SCAN, and a calculation can end in one that is up to 0.1 eV per atom above the lowest, with another gap and another ranking of the magnetic orders.", "The ground state's moments on protactinium and plutonium are the spins alone, without the orbital moments that spin–orbit coupling brings. The real moments on protactinium and plutonium, and their order, may be quite different, or they may vanish.", "r²SCAN puts the filled 5f levels of protactinium and plutonium too high and the empty ones too low, so the real gap may be much wider than r²SCAN's.", "r²SCAN+rVV10 can choose the wrong magnetic order, or give one to a crystal that really has none."], "caution": "The crystal's structure or ground state is in some doubt; see the notes after the results.", "values": {"mean_charges_e": {"Tl": 0.61, "Pa": 2.24, "Pu": 1.8, "S": -1.18}, "mean_basin_volumes_Å3": {"Tl": 31.5, "Pa": 19.8, "Pu": 20.8, "S": 30.3}}, "structure": {"cell": {"a": 8.19, "c": 22.161}, "sites": [["Tl", "9d", 0.5, 0, 0.5], ["Pa", "3a", 0, 0, 0], ["Pu", "9e", 0.5, 0, 0], ["S", "6c", 0, 0, 0.2671], ["S", "18h", 0.1615, 0.8385, 0.0661]], "relaxed_in": "r²SCAN+rVV10", "starting_structure": "a calculated one from the Alexandria database"}, "ground_state": {"method": "r²SCAN+rVV10", "program": "our DFT code", "energy_above_hull_meV_per_atom": 36, "magnetic_order": "antiferromagnetic", "kind_of_order_is_decided_in_this_method": false}, "notes_on_the_results": {"notes": ["The basins leave out 2% of the cell, where the density is under 0.001 electrons per bohr³.", "The remaining notes are on the crystal's structure and ground state.", "The magnetic order is undecided, since the lowest states are too close to rank with confidence.", "The ground state's band edges weren't searched for again with spin–orbit coupling, so its gap with that may be too wide."]}, "run_times": {"this_property": ["Our DFT code, r²SCAN+rVV10 single point with Bader charges (30 atoms, 49 k-points, spin-polarised): 86 s on 16 vCPUs (AMD EPYC)."]}}